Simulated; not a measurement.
{"formula": "Ti2IrS6", "space_group": "C2/m", "property": "Mössbauer parameters", "of": {"nucleus": "193Ir"}, "method": {"name": "r²SCAN+rVV10", "program": "dft", "known_error": "These runs use's own PAW data, which differ from the ground state's."}, "notes": ["Spin–orbit coupling is left out, which can move the gradients at and beside Ir. In our tests it moved some heavy elements' by next to nothing, and Bi's in Bi₂Se₃ by over half."], "values": {"sites": {"Ir": {"isomer_shift_mm_per_s": -0.61, "quadrupole_splitting_mm_per_s": 2.51, "Vzz_1e21_V_per_m2": 16.2, "asymmetry": 0.07, "Vzz_axis": "at 70° to its shortest bond (to S)"}}}, "structure": {"cell": {"a": 15.23, "b": 3.422, "c": 6.989, "beta": 110.09}, "sites": [["Ti", "4i", 0.3415, 0, 0.685], ["Ir", "2a", 0, 0, 0], ["S", "4i", 0.1663, 0, 0.0807], ["S", "4i", 0.1679, 0, 0.568], ["S", "4i", 0.5038, 0, 0.7647]], "relaxed_in": "r²SCAN+rVV10", "starting_structure": "a calculated one from the Alexandria database"}, "ground_state": {"method": "r²SCAN+rVV10", "program": "dft", "energy_above_hull_meV_per_atom": 71, "magnetic_order": "none"}, "notes_on_the_results": {"notes": ["The parameters are for atoms at rest. Velocities are for the γ ray of 73 keV. The splitting has the sign of eQVzz, for the ground level's tabulated quadrupole moment Q of +751 mb (Stone, IAEA, INDC(NDS)-0833, 2021).", "By Löwdin's projections in the DFT code, Ir's d orbitals hold 7.76 electrons, and dxy + dx²−y² − (dxz + dyz)/2 − dz² is +0.07, with z along the axis of Vzz. These counts move charge from anions to cations, so they compare only between sites with like neighbours, and to about 0.03 electron. A positive imbalance makes Vzz more positive, but uneven p orbitals, which aren't counted, often outweigh it.", "The isomer shift is against Ir metal, from the density at the nucleus by a straight line that is fitted to the measured shifts of 7 sites. So few sites make the known error itself unsure, and five of them are complex ions, which we calculated in salts of our own choice."]}, "run_times": {"this_property": ["r²SCAN+rVV10 single point with electric field gradients (9 atoms, 2,450 k-points): 1.7 min on 4 vCPUs (Intel Xeon).", "r²SCAN+rVV10 single point with electric field gradients on a coarser k-mesh as a check (9 atoms, 1,323 k-points): 66 s on 4 vCPUs (Intel Xeon).", "r²SCAN+rVV10 single point (9 atoms, 525 k-points): 12 s on 16 vCPUs (AMD EPYC).", "Together these used 14 vCPU-minutes."]}}